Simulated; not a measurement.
{"formula": "HfTiSnO6", "space_group": "P4_2nm", "property": "lattice thermal conductivity", "of": {"temperature_K": 300}, "method": {"name": "the phonons' Boltzmann equation with three-phonon, four-phonon and isotope scattering, and wave-like tunnelling between branches, on forces from r²SCAN", "program": "The DFT code, phono3py 4.13 and FourPhonon 1.3, with our own scripts for the force constants", "known_error": "In our test of r²SCAN near 300 K on 44 crystals that are bonded in three dimensions, it lay typically 13% above single crystals' measured values and 50% above polycrystals', and one in ten was off by a factor of 2."}, "notes": ["Hf and Ti are ordered here on sites with like surroundings, over which a real sample may mix them at random. The conductivity is the ordered model's. Scattering by disorder is left out, so the disordered alloy's may be several times lower, above all where it mixes unlike masses.", "The conductivity is a mean over directions, for the perfect lattice as it is at 0 K, whether or not that survives to this temperature.", "The force constants were fitted to the forces in 78 randomly displaced supercells, with Born charges found by perturbation theory with r²SCAN.", "The strongest bonds set the cubic forces' share, which says little of a loosely held atom.", "The carriers' medians are weighted by the heat that each mode carries, and that of the free path needn't be the product of the other two. These medians follow whichever modes still carry the heat, so more scattering can raise them.", "Branches are counted from the lowest at each wavevector.", "The phonons' mesh has 405 wavevectors, and a listed mode's share of the heat is that of all its equivalent wavevectors together. The modes nearest Γ also stand for the longer waves that the mesh misses, so their shares, and those of the lowest frequencies, depend on the mesh.", "Tunnelling between branches is in the conductivity, and is left out of the shares of the heat and of the medians.", "Wavevectors q are in the reciprocal axes of the conventional cell.", "The values leave out spin–orbit coupling.", "The remaining notes are on the crystal's structure and ground state.", "The gap in r²SCAN is typically 20 to 30% too narrow, by our tests."], "structure": {"cell": {"a": 4.736, "c": 9.382}, "sites": [["Hf", "2a", 0, 0, 0], ["Ti", "2a", 0, 0, 0.3316], ["Sn", "2a", 0, 0, 0.6667], ["O", "4c", 0.1919, 0.1919, 0.1747], ["O", "4c", 0.1902, 0.1902, 0.4944], ["O", "4c", 0.2044, 0.2044, 0.8323]], "relaxed_in": "r²SCAN", "starting_structure": "a calculated one from the Alexandria database"}, "values": {"conductivity_W_per_m_K": 8.2, "conductivity_by_axis_W_per_m_K": {"a": 8.1, "b": 8.1, "c": 8.2}, "isotopically_pure_conductivity_W_per_m_K": 8.2, "conductivity_in_100_nm_grains_W_per_m_K": 5.2, "conductivity_by_axis_within_one_100_nm_grain_W_per_m_K": {"a": 5.5, "b": 5.5, "c": 4.8}, "frequency_below_which_heat_is_carried_in_100_nm_grains_cm-1": {"50%": 97, "90%": 253}, "percent_of_heat_by_the_lowest_three_branches_in_100_nm_grains": 47, "lattice_thermal_diffusivity_mm2_per_s": 3.0, "isochoric_heat_capacity_MJ_per_m3_K": 2.68, "heat_carriers": {"median_free_path_nm": 40, "median_speed_km_per_s": 3.4, "median_lifetime_ps": 9.4, "percent_of_heat_capacity_that_carries_half_the_heat": 0.74}, "frequency_below_which_heat_is_carried_cm-1": {"50%": 63, "90%": 207}, "percent_of_heat_by_frequency_cm-1": {"0 to 50": 34, "50 to 100": 36, "100 to 150": 15, "150 to 200": 5, "200 to 250": 4, "250 to 300": 3, "over 300": 4}, "percent_of_heat_by_branch": {"1": 29, "2": 17, "3": 18, "4": 4, "5": 5, "6": 4, "7 to 54": 24}, "modes_that_carry_the_most_heat": [{"branch": 1, "at": "q = (1/9, 0, 0)", "equivalent_wavevectors": 4, "frequency_cm-1": 30, "speed_km_per_s": 3.7, "lifetime_ps": 94, "percent_of_heat": 6.2}, {"branch": 3, "at": "q = (0, 0, 1/5)", "equivalent_wavevectors": 2, "frequency_cm-1": 57, "speed_km_per_s": 7.8, "lifetime_ps": 44, "percent_of_heat": 5.7}, {"branch": 3, "at": "q = (1/9, 0, 0)", "equivalent_wavevectors": 4, "frequency_cm-1": 49, "speed_km_per_s": 6.0, "lifetime_ps": 28, "percent_of_heat": 4.9}, {"branch": 1, "at": "q = (1/9, 0, 1/5)", "equivalent_wavevectors": 8, "frequency_cm-1": 38, "speed_km_per_s": 3.4, "lifetime_ps": 44, "percent_of_heat": 4.1}, {"branch": 1, "at": "q = (1/9, 1/9, 1/5)", "equivalent_wavevectors": 8, "frequency_cm-1": 37, "speed_km_per_s": 2.8, "lifetime_ps": 56, "percent_of_heat": 3.1}, {"branch": 1, "at": "q = (0, 0, 1/5)", "equivalent_wavevectors": 2, "frequency_cm-1": 27, "speed_km_per_s": 3.6, "lifetime_ps": 110, "percent_of_heat": 2.9}, {"branch": 2, "at": "q = (0, 0, 1/5)", "equivalent_wavevectors": 2, "frequency_cm-1": 27, "speed_km_per_s": 3.6, "lifetime_ps": 110, "percent_of_heat": 2.9}, {"branch": 2, "at": "q = (1/9, 0, 1/5)", "equivalent_wavevectors": 8, "frequency_cm-1": 49, "speed_km_per_s": 4.4, "lifetime_ps": 16, "percent_of_heat": 2.5}], "heat_capacity_weighted_anharmonic_linewidth_percent_of_frequency": 2.2, "cubic_forces_at_classical_thermal_displacements_percent_of_harmonic": 14, "four_phonon_percent_of_heat_carrying_phonons_scattering": 7, "tunnelling_percent_of_conductivity": 6}, "ground_state": {"method": "r²SCAN", "program": "dft", "energy_above_hull_meV_per_atom": 51, "magnetic_order": "none"}, "notes_on_the_results": {"notes": ["The conductivity would be 7% higher without four-phonon scattering, and 1% higher in the relaxation-time approximation.", "Our own correction for the longest sound waves, which phono3py's mesh samples poorly, gives 15% of the conductivity.", "The grains' walls are taken to scatter every phonon. The conductivity in grains includes 0.52 W/(m K) of tunnelling, which was calculated again with the walls' scattering added to the modes' widths. The values by axis within one grain include tunnelling.", "Tunnelling isn't calculated again for the mean values without four-phonon scattering and with one isotope of each element, but is held at 0.51 W/(m K).", "By the fitted force constants, the lowest optical mode at Γ is 74 cm⁻¹, moving the atoms mostly perpendicular to c, with 84% of its kinetic energy on Hf; and the lowest mode of the waves that double the cell, at Z, is 55 cm⁻¹, moving the atoms mostly perpendicular to c, with 63% of its kinetic energy on Hf and 19% on Sn. A mode can be low because its atoms are heavy, so these shares needn't show which atom is held most loosely.", "A separate calculation of its harmonic spectrum, by frozen waves, found no imaginary mode at its own wavevectors."]}, "run_times": {"this_property": ["Drawing of randomly displaced supercells: 3 s on 4 vCPUs (AMD EPYC).", "r²SCAN single point, 74 runs: from 9 s (54 atoms, 2×2×2 k-mesh) to 46 s (90 atoms, 2×2×2 k-mesh) on 16 vCPUs (Intel Xeon), summing to 29 min.", "r²SCAN single point, 8 runs: from 42 s (54 atoms, 6 k-points) to 50 s (72 atoms, 4 k-points) on 4 vCPUs (Intel Xeon), summing to 6.3 min.", "r²SCAN DFPT permittivity and Born charges with their ground state (18 atoms, 64 k-points, further k-points of its own for the field's response): 30 s on 16 vCPUs (Intel Xeon).", "phono3py and FourPhonon, phonon Boltzmann transport with three-phonon scattering and randomly sampled four-phonon processes, after a fit of force constants to given forces (18 atoms, 405 three-phonon q-points): 2.5 min on 16 vCPUs (Intel Xeon).", "Together these used 8.9 vCPU-hours."]}}